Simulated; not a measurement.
{"formula": "MgNiZn2", "space_group": "I4/mmm", "property": "plasma frequency and Fermi velocity", "method": {"name": "r²SCAN", "program": "The DFT code and BoltzTraP2 26.3.1", "known_error": "In our tests on 28 metals, its plasma frequencies missed the measured ones by 13% in the median and were mostly too high, most of all in the magnets Fe and FeSn, at 1.7 and 2.6 times the measured."}, "notes": ["BoltzTraP2 interpolated the bands from 330 irreducible k-points. The sums over the Fermi surface are at 300 K, without spin–orbit coupling. The plasma frequency is Drude's, unscreened. All electrons are taken to have one mean free path λ, which isn't calculated. Correlations that make electrons heavier are left out."], "structure": {"cell": {"a": 3.711, "c": 7.889}, "sites": [["Mg", "2a", 0, 0, 0], ["Ni", "2b", 0, 0, 0.5], ["Zn", "4d", 0, 0.5, 0.25]], "relaxed_in": "r²SCAN", "starting_structure": "a calculated one from the Alexandria database"}, "values": {"plasma_frequency_eV": 6.13, "rms_fermi_velocity_1e5_m_per_s": 8.89, "resistivity_times_mean_free_path_1e-16_ohm_m2": 12.0, "lowest_plasma_frequency_eV": 4.54, "highest_plasma_frequency_eV": 6.79, "resistivity_times_mean_free_path_along_best_axis_1e-16_ohm_m2": 10.4, "resistivity_times_mean_free_path_along_worst_axis_1e-16_ohm_m2": 17.2}, "ground_state": {"method": "r²SCAN", "program": "dft", "energy_above_hull_meV_per_atom": 89, "magnetic_order": "none"}, "notes_on_the_results": {"notes": ["The plasma frequency is 6.79 eV in the ab plane and 4.54 along c, with a root mean square of 6.13. On their own k-mesh, these sums have 0.25 states per eV and atom at the Fermi level.", "The resistivity times λ is 10.4 × 10⁻¹⁶ Ω m² in the ab plane and 17.2 along c, with a harmonic mean of 12.0."]}, "run_times": {"this_property": ["r²SCAN single point with band energies, 3 runs (4 atoms, 864 k-points): from 6 s (bands at 320 k-points) to 11 s (bands at 330 k-points) on 4 vCPUs, summing to 27 s.", "BoltzTraP2, band interpolation and Boltzmann transport, 2 runs (4 atoms, 3 bands): 6 s (153 irreducible k-points) and 6 s (330 irreducible k-points) on 4 vCPUs (AMD EPYC).", "Together these used 2.6 vCPU-minutes."]}}